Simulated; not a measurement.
{"formula": "Mg2SiO4", "space_group": "Cmc2_1", "property": "point defect", "of": {"defect": "Li on Mg's site", "site": ["Mg", "4a", 0, 0.3613, 0.169]}, "method": {"name": "DD-RSH-CAM supercell at one k-point, with the atoms held where r²SCAN left them after a search in PBEsol, and corrected for its size", "program": "VASP 6.6.1, with our DFT code for the band gap and the permittivities, and pydefect 0.10.1 for the correction", "known_error": "Four deep acceptors' levels were 0.4 to 1.2 eV deeper than measured."}, "notes": ["Charges from +1 to −1 were calculated, in a supercell of 112 atoms whose images lie 10.9 Å apart. There, at one mean-value k-point, away from Γ, VASP relaxed eleven defect structures with PBEsol, and then, with r²SCAN, the best at each charge that the defect held. A relaxation stops, often at its first step in the second functional, once it is predicted to gain under 4 meV more in the first or 8 meV in the second, and that gain is counted. One that runs out of steps may have up to 50 meV left. The size correction (after Kumagai and Oba) uses a static permittivity of 10.6 to 18.4 by axis. Of two sites it is on the one that is lowest at a charge of −1, by 0.21 eV in PBEsol. Its other charges were started only there, and on another site its levels may differ.", "VASP then ran DD-RSH-CAM on four of the defect's structures and on the perfect cell, with the atoms held. Those are the states that were stable in r²SCAN or might become so, and the hybrid hasn't tested any other charge. The valence-band top is the perfect cell's highest level, moved by r²SCAN's step from its k-point to the true top, and the gap of 8.7 eV is DD-RSH-CAM's by our DFT code. DD-RSH-CAM's share of exact exchange falls from 100% at short range to 32% at long range, which is the inverse of the crystal's electronic permittivity, and is half way between at 0.3 Å.", "This Li has no valence electron left to give once the defect's charge is −1, so at +1 the further holes are on the host's atoms. Only the nearest neighbours are listed, so longer bonds may be left out.", "The remaining notes are on the crystal's structure and ground state.", "The gap in r²SCAN is typically 20 to 30% too narrow, by our tests."], "caution": "Some of these results are doubtful; see the notes after them.", "structure": {"cell": {"a": 2.765, "b": 9.376, "c": 9.366}, "sites": [["Mg", "4a", 0, 0.1091, 0], ["Mg", "4a", 0, 0.3613, 0.169], ["Si", "4a", 0, 0.373, 0.8143], ["O", "4a", 0, 0.0061, 0.253], ["O", "4a", 0, 0.2477, 0.361], ["O", "4a", 0, 0.2946, 0.642], ["O", "4a", 0, 0.4548, 0.9776]], "relaxed_in": "r²SCAN", "starting_structure": "a calculated one from the Materials Project"}, "values": {"host_band_gap_eV": 8.7, "stable_charges": [1, 0, -1], "further_charges_may_be_stable": true, "transition_levels": [{"charges": "+1/0", "above_valence_band_eV": 1.43, "below_conduction_band_eV": 7.28}, {"charges": "0/-1", "above_valence_band_eV": 2.14, "below_conduction_band_eV": 6.56}]}, "ground_state": {"method": "r²SCAN", "program": "our DFT code", "energy_above_hull_meV_per_atom": 208, "magnetic_order": "none"}, "notes_on_the_results": {"notes": ["As the Fermi level rises through the gap, the defect's charge goes from +1 to 0, then −1. (+1/0) lies 1.43 eV above the valence-band top and 7.28 eV below the conduction-band bottom. (0/−1) lies 2.14 eV above the valence-band top and 6.56 eV below the conduction-band bottom.", "Counting from the valence-band top, the study from r²SCAN's energies, in HSE06's gap of 6.7 eV, has (0/−1) at 1.50 eV. That puts (0/−1) 5.24 eV below HSE06's conduction-band bottom. That study's energy at a charge of 0 isn't plain r²SCAN's, whose self-interaction tends to spread a carrier. The trapped hole's energy is taken from its orbital, as calculated in the same structure without that carrier.", "At a charge of −1, it has 6 O at 2.00 to 2.16 Å, where Mg had 6 O at 2.00 to 2.09 Å. At a charge of 0, with one unpaired electron and 81% of the atoms' spin on one O, it has 6 O at 1.98 to 2.15 Å, where Mg had 6 O at 2.00 to 2.09 Å. At a charge of +1, it has 6 O at 1.99 to 2.13 Å, where Mg had 6 O at 2.00 to 2.09 Å, and one O atom has moved 1.0 Å off its site, and two O have formed a bond of 1.54 Å.", "At a charge of +1, DD-RSH-CAM leaves a force of 2.0 eV/Å, net of any in the perfect cell, on an atom, so that state might gain up to some tenths of an eV by relaxing. With self-interaction taken out, the study in r²SCAN traps a hole 1.50 eV from the valence-band top, at a charge of 0. Methods can differ by half an eV or more on such a carrier, even on one structure.", "No starting structure put a second hole into the first one's distortion, so a state with two may lie lower than any here, which would deepen its level or add one.", "In the study in r²SCAN, the last hole at a charge of +1 is bound hardly more deeply, if at all, than one that traps itself in the perfect crystal, which gains 0.96 eV with its self-interaction avoided. So it may belong or pass to the host, and that charge may not be stable. In our tests on nine oxides of Zn, Cd or main-group metals, DD-RSH-CAM's gap was always wider than the measured one, by 0.7 eV on average. So this gap may be too wide, and levels may lie nearer one edge or both than is given.", "The remaining notes are on the crystal's structure and ground state.", "The crystal lies 208 meV per atom above another structure of this formula, a measured one (COD 9014297) in space group Pnma."]}, "run_times": {"this_property": ["Our DFT code, r²SCAN DFPT permittivity and Born charges with their ground state (14 atoms, 80 k-points, further k-points of its own for the field's response): 10 s on 16 vCPUs (AMD EPYC).", "Our DFT code, RPA@r²SCAN dielectric matrix at one q-point with its ground state (14 atoms, 5 k-points, 1,089 empty bands, 150 eV screening cutoff): 13 s on 16 vCPUs (Intel Xeon).", "Our DFT code, DD-RSH-CAM single point (14 atoms, 40 k-points): 19 s on 16 vCPUs (AMD EPYC).", "Our DFT code, DD-RSH-CAM's screened stand-in single point with band energies (14 atoms, 40 k-points, bands at 1 k-point): 23 s on 16 vCPUs (AMD EPYC).", "Our DFT code, r²SCAN single point (14 atoms, 80 k-points): 11 s on 4 vCPUs (AMD EPYC).", "Our DFT code, HSE06 single point with band energies (14 atoms, 40 k-points, bands at 1 k-point): 22 s on 16 vCPUs (AMD EPYC).", "Our DFT code, r²SCAN single point with band energies (14 atoms, 225 k-points, bands at 4 k-points): 17 s on 4 vCPUs (AMD EPYC).", "Our DFT code, r²SCAN DFPT Γ-point phonons, permittivity and Born charges with their ground state (14 atoms, 80 k-points, further k-points of its own for the field's response): 29 s on 16 vCPUs (AMD EPYC).", "pydefect, finite-size charge corrections, 20 runs: 1 to 3 s each on 4 vCPUs (AMD EPYC), summing to 43 s.", "Its runs, timed or not, include those on the perfect crystal, and the semilocal search for the defect's structures."]}}